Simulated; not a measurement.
{"formula": "CrVO4", "space_group": "P2_1", "property": "band gap", "method": {"name": "HSE06, without phonons or spin–orbit coupling", "program": "dft", "known_error": "In our tests on 44 magnetic insulators of 3d metals, HSE06 missed the measured gap, mostly an edge of absorption, by 0.7 eV on average, and was usually too wide."}, "notes": ["The least direct gap is taken within one spin.", "HSE06's band edges were sought on its k-mesh, at points where the ground state's bands lie at or near their edges, and where its own levels pointed to a narrower gap. So a place that symmetry doesn't fix is usually taken from those bands, and is only rough.", "Coordinates of k are in the reciprocal axes of the conventional cell.", "The remaining notes are on the crystal's structure and ground state.", "r²SCAN+U can choose the wrong magnetic order, or give one to a crystal that really has none."], "values": {"band_gap_eV": 2.01, "gap_type": "indirect", "valence_top_at": "zone-boundary point k = (0.5, 0, 0)", "conduction_bottom_at": "near k = (0.03, 0.01, −0.13)", "least_direct_gap_eV": 2.12, "least_direct_gap_at": "near k = (0.38, 0.02, 0.1)", "sizes_of_the_largest_moments_within_atomic_spheres_μB": {"Cr": 2.4, "V": 0.11}}, "measured": ["Measured on CrVO4 (phase II): band gap 2.6 eV.", "Measured on CrVO4 (orthorhombic CrVO4-type (phase III), Cmcm): band gap 2.62 eV (powder, 300 K, optical absorption).", "Measured on CrVO4 (CrVO4 type, Cmcm): ordered moment 2.1 μB (for Cr, neutron diffraction)."], "structure": {"cell": {"a": 5.339, "b": 4.575, "c": 5.394, "beta": 114.93}, "sites": [["Cr", "2a", 0.0006, 0, 0.25], ["V", "2a", 0.4757, 0.4477, 0.2393], ["O", "2a", 0.1694, 0.6849, 0.1179], ["O", "2a", 0.1693, 0.8158, 0.614], ["O", "2a", 0.3548, 0.1961, 0.4116], ["O", "2a", 0.357, 0.2933, 0.9186]], "relaxed_in": "r²SCAN+U (U = 1 eV on Cr and 1 eV on V)", "starting_structure": "a calculated one from the Alexandria database"}, "ground_state": {"method": "r²SCAN+U", "program": "dft", "energy_above_hull_meV_per_atom": 37, "band_gap_eV": 0.84, "magnetic_order": "ferromagnetic"}, "notes_on_the_results": {"notes": ["Both edges belong to the majority spin.", "The remaining notes are on the crystal's structure and ground state.", "The crystal's relaxation began in space group P2_1/c with 12 atoms in the primitive cell, and didn't keep that symmetry.", "The crystal lies 37 meV per atom above another structure of this formula, a measured one (COD 1537316) in space group Cmcm.", "The gap depends on the magnetic order: on the k-points of the final runs in r²SCAN+U, an order with opposed spins at +14.2 meV per Cr has a gap about 0.5 eV wider than the given order's."]}, "run_times": {"this_property": ["HSE06 single point with band energies (12 atoms, 64 k-points, bands at 4 k-points, spin-polarised): 40 s on 16 vCPUs (AMD EPYC)."]}}